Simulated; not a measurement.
{"layers_of": "CH3C", "formula": "C2H3", "series": "Only the coverage changes.", "face": "Ru(10-15)", "about": "Part of a network of reactions for the thermal atomic layer deposition of Ru on itself. The slab was cut from the crystal at rev-vdW-DF2's lattice (a = 2.711, c = 4.276 Å), and is 7.2 Å thick, with its lowest 50% of atoms held. It has narrow (0001) terraces, between steps of both close-packed sorts. In rev-vdW-DF2's tests of this slab with Cl, CO and an adatom, a finer k-mesh than the energies' moved an energy of adsorption by up to 0.01 eV (0.6%), a wider cell (where the site was the same) by 0.01 eV (0.6%), and more held layers by 0.13 eV (7.0%), where the percentages are of those energies' mean size.", "method": "Plane-wave PAW DFT in our DFT code. rev-vdW-DF2 made the structures and vibrations, from starts that learned potentials proposed, and r²SCAN+rVV10, optB88-vdW and RPBE are single points on those structures. optB88-vdW is close kin to rev-vdW-DF2, so their agreement shows little. RPBE has no dispersion, so it binds large fragments too weakly, to the slab and to each other. A star marks what is adsorbed. Energies are electronic, with no zero-point energy unless they say so. PET-MAD ran with D3 dispersion. The slab is Ru80, with its lowest 40 atoms held, in a cell of 1.35 nm² by 25 Å, with a dipole correction. Its k-mesh is 2×2 shifted for structures and 3×3 for energies, which are extrapolated from a Gaussian smearing of 0.2 eV. Each energy had a search for lower electronic states. rev-vdW-DF2's also tested for a magnet, and the other methods have spin only where it found one. Each layer is the lowest that was found with every copy whole and touching the slab, and with no atom of the slab over about 1.8 Å from its site. It has to repeat with the cell, so an order that doesn't fit is missed. Copies may not come within bonding distance, of about 1.25 single bonds, except by metal, Si or B atoms, or as bare P. Nothing here tests a layer against breaking up, or against a compound of the film.", "known_errors": ["Against 9 binding energies of H, O and small molecules on Ru, Rh and Ir, derived from measurements, the mean absolute error was 0.33 eV (29% of the mean size) in rev-vdW-DF2, 0.49 (43%) in r²SCAN+rVV10, 0.33 (29%) in optB88-vdW and 0.29 (25%) in RPBE. In rev-vdW-DF2, all of them were too strong. RPBE's error is mostly that of NH₃ and two alkanes, which it binds too weakly or not at all. In rev-vdW-DF2, 7 differences between them of over 0.2 eV (0.61 on average) were 25% off, and 100% had the right sign. So rev-vdW-DF2 missed our pass mark (0.2 eV and 25%, with differences under 50% off and 85% right in sign). Trends between faces are barely tested. No measured case had a halogen, a precursor or a large ligand, or was on Mo or a compound.", "Against the 7 densest layers seen in vacuum on Ru and Rh, the mean absolute error was 0.10 of a layer (17% of the mean size) in rev-vdW-DF2, 0.14 (23%) in r²SCAN+rVV10, 0.10 (17%) in optB88-vdW and 0.08 (14%) in RPBE. Ours end where one more molecule binds by under 30 kT, partly at assumed temperatures, and Cl's and Br's were 56% and 31% too dense in rev-vdW-DF2, though slow sticking may limit the measured ones. Against 2 measured falls of binding with coverage on Ru, the mean absolute error was 0.18 eV (41% of the mean size) in rev-vdW-DF2, 0.15 (34%) in r²SCAN+rVV10, 0.18 (40%) in optB88-vdW and 0.07 (16%) in RPBE. So rev-vdW-DF2 met our pass mark (20% in the layers, and 0.2 eV and 50% in the falls). No measured case was of a large ligand, or on Mo or a compound.", "For 42 random fragments and faces, a search twice as long from another seed differed by 0.010 eV a copy on average over 216 counts (4% of their mean change with coverage), and 0.24 at worst, where no atom of the slab had moved by over 0.8 Å. Where one had, it was 0.037 eV a copy on average over 69 counts (11% of their mean change with coverage), and 0.23 at worst.", "In 54 random cases with no spin in the narrower cells, VASP's r²SCAN+rVV10 gave the changes in a copy's mean energy with coverage within 0.011 eV of this program's on average (2.4% of their mean size), and 0.05 eV at worst."], "search": "At each count the learned potential PET-MAD began 48 to 96 relaxations, of ordered and random arrangements and of changes to the lowest. Another learned potential also ranked the lowest, with short anneals. DFT relaxed up to 5 of each count, and a lower one may exist.", "reaction": "2 CH4(g) → CH3C* + 2.5 H2(g)", "how_to_read": "A further copy's energy is the mean for those added since the row before. Structures have z from the clean slab's highest atom, and leave out H. Distances between copies leave out H. Only the last listed copy vibrates, with everything else still, and it needn't be a typical one.", "clean_face_in_rev-vdW-DF2": {"sides_Å": [[12.57, 0.0], [-1.17, 10.78]], "repeats_of_its_smallest_cell": 4, "work_function_eV": 4.87, "highest_atoms_Å": "Ru 11.09 9.38 -2.29; Ru 11.38 6.69 -2.30; Ru 11.67 3.99 -2.30; Ru 11.97 1.30 -2.30; Ru 3.05 8.51 -1.58; Ru 3.34 5.82 -1.58; Ru 3.63 3.12 -1.58; Ru 3.93 0.43 -1.58; Ru 9.04 7.80 -1.49; Ru 9.34 5.10 -1.49; Ru 9.63 2.41 -1.49; Ru 8.75 10.49 -1.49; Ru 0.99 6.92 -0.91; Ru 1.29 4.23 -0.91; Ru 1.58 1.53 -0.91; Ru 0.70 9.62 -0.91; Ru 6.67 8.90 -0.76; Ru 6.97 6.21 -0.76; Ru 7.26 3.52 -0.76; Ru 7.55 0.82 -0.76; Ru 11.30 8.04 -0.15; Ru 11.60 5.35 -0.15; Ru 11.89 2.65 -0.15; Ru 11.01 10.74 -0.15; Ru 4.74 7.33 0.00; Ru 5.03 4.64 0.00; Ru 5.32 1.94 0.00; Ru 4.44 10.03 0.00"}, "layers": [{"copies": 1, "per_nm²": 0.7, "each_further_copy_eV": {"rev-vdW-DF2": 0.95, "r²SCAN+rVV10": 1.02, "optB88-vdW": 1.05, "RPBE": 1.8, "range": "0.85 eV, 71% of their mean size (0.10 eV without RPBE)", "signs": "agree"}, "in_rev-vdW-DF2": {"copies_by_their_bonds": {"C to 4 Ru": 1}, "bonds_to_the_slab_Å": {"C–Ru": "2.14 to 2.18"}, "mean_bader_charge_e": -0.53, "work_function_eV": 4.7, "largest_move_of_a_slab_atom_Å": 0.05, "the_last_copy's_wavenumbers_cm-1": "96 131 149 314 352 359 938 958 1003 1334 1362 1387 2775 2910 2955", "structure_Å": "C 9.50 9.21 0.17; C 8.86 9.14 1.54"}}, {"copies": 4, "per_nm²": 3.0, "each_further_copy_eV": {"rev-vdW-DF2": 0.82, "r²SCAN+rVV10": 0.92, "optB88-vdW": 0.87, "RPBE": 1.57, "range": "0.75 eV, 72% of their mean size (0.10 eV without RPBE)", "signs": "agree"}, "mean_of_all_copies_eV": {"rev-vdW-DF2": 0.85, "r²SCAN+rVV10": 0.94, "optB88-vdW": 0.91, "RPBE": 1.63}, "in_rev-vdW-DF2": {"copies_by_their_bonds": {"C to 3 Ru": 2, "C to 4 Ru": 2}, "bonds_to_the_slab_Å": {"C–Ru": "2.01 to 2.19"}, "to_the_nearest_other_copy_Å": "3.96", "mean_bader_charge_e": -0.53, "work_function_eV": 4.22, "largest_move_of_a_slab_atom_Å": 0.15, "the_last_copy_is_bonded": "C to 4 Ru", "the_last_copy's_wavenumbers_cm-1": "106 138 151 316 382 386 939 964 1011 1333 1355 1387 2742 2901 2946", "structure_Å": "C 0.30 4.12 0.82; C 0.74 4.17 2.25; C 9.77 6.51 0.16; C 9.11 6.44 1.52; C -0.28 9.51 0.82; C 0.15 9.56 2.26; C 10.36 1.12 0.16; C 9.69 1.05 1.52"}}, {"copies": 6, "per_nm²": 4.4, "each_further_copy_eV": {"rev-vdW-DF2": 0.96, "r²SCAN+rVV10": 1.08, "optB88-vdW": 1.01, "RPBE": 1.66, "range": "0.70 eV, 59% of their mean size (0.12 eV without RPBE)", "signs": "agree"}, "mean_of_all_copies_eV": {"rev-vdW-DF2": 0.89, "r²SCAN+rVV10": 0.99, "optB88-vdW": 0.94, "RPBE": 1.64}, "in_rev-vdW-DF2": {"copies_by_their_bonds": {"C to 3 Ru": 4, "C to 4 Ru": 2}, "bonds_to_the_slab_Å": {"C–Ru": "2.00 to 2.19"}, "to_the_nearest_other_copy_Å": "3.96 to 4.05", "mean_bader_charge_e": -0.5, "work_function_eV": 3.98, "largest_move_of_a_slab_atom_Å": 0.14, "the_last_copy_is_bonded": "C to 4 Ru", "the_last_copy's_wavenumbers_cm-1": "132 146 169 323 381 390 947 965 1012 1332 1357 1388 2740 2900 2945", "structure_Å": "C 5.57 8.80 1.13; C 5.97 8.84 2.57; C 6.15 3.41 1.13; C 6.55 3.45 2.57; C 10.34 1.12 0.16; C 9.66 1.05 1.51; C 0.29 4.11 0.81; C 0.74 4.16 2.25; C -0.29 9.50 0.81; C 0.16 9.55 2.25; C 9.76 6.51 0.16; C 9.07 6.44 1.51"}}, {"copies": 8, "per_nm²": 5.9, "each_further_copy_eV": {"rev-vdW-DF2": 1.31, "r²SCAN+rVV10": 1.47, "optB88-vdW": 1.29, "RPBE": 2.08, "range": "0.79 eV, 51% of their mean size (0.18 eV without RPBE)", "signs": "agree"}, "mean_of_all_copies_eV": {"rev-vdW-DF2": 0.99, "r²SCAN+rVV10": 1.11, "optB88-vdW": 1.03, "RPBE": 1.75}, "in_rev-vdW-DF2": {"copies_by_their_bonds": {"C to 3 Ru": 4, "C to 4 Ru": 2, "C to 2 Ru": 2}, "bonds_to_the_slab_Å": {"C–Ru": "1.93 to 2.19"}, "to_the_nearest_other_copy_Å": "3.05 to 3.96", "mean_bader_charge_e": -0.46, "work_function_eV": 3.73, "largest_move_of_a_slab_atom_Å": 0.14, "the_last_copy_is_bonded": "C to 2 Ru", "the_last_copy's_wavenumbers_cm-1": "77 134 163 309 410 484 904 973 1116 1306 1382 1406 2895 2954 2972", "structure_Å": "C 5.68 8.80 1.17; C 6.20 8.86 2.56; C 6.27 3.41 1.17; C 6.79 3.47 2.56; C 10.34 1.12 0.16; C 9.63 1.05 1.50; C 0.28 4.11 0.81; C 0.73 4.16 2.25; C -0.30 9.50 0.81; C 0.15 9.55 2.25; C 9.75 6.51 0.16; C 9.05 6.44 1.50; C 4.60 5.95 1.40; C 4.24 5.90 2.84; C 5.18 0.56 1.40; C 4.82 0.51 2.84"}}, {"copies": 10, "per_nm²": 7.4, "each_further_copy_eV": {"rev-vdW-DF2": 1.61, "r²SCAN+rVV10": 1.73, "optB88-vdW": 1.65, "RPBE": 2.74, "range": "1.13 eV, 58% of their mean size (0.12 eV without RPBE)", "signs": "agree"}, "mean_of_all_copies_eV": {"rev-vdW-DF2": 1.12, "r²SCAN+rVV10": 1.23, "optB88-vdW": 1.15, "RPBE": 1.95}, "in_rev-vdW-DF2": {"copies_by_their_bonds": {"C to 3 Ru": 6, "C to 4 Ru": 2, "C to 2 Ru": 2}, "bonds_to_the_slab_Å": {"C–Ru": "1.93 to 2.28"}, "to_the_nearest_other_copy_Å": "2.85 to 3.03", "mean_bader_charge_e": -0.45, "work_function_eV": 3.6, "largest_move_of_a_slab_atom_Å": 0.22, "the_last_copy_is_bonded": "C to 4 Ru", "the_last_copy's_wavenumbers_cm-1": "153 248 289 327 360 451 950 976 1006 1320 1390 1406 2804 2912 2965", "structure_Å": "C 0.35 3.98 0.84; C 0.80 3.70 2.25; C 9.76 6.65 0.15; C 9.09 6.86 1.51; C 4.69 5.97 1.45; C 4.48 5.98 2.92; C 5.64 8.81 1.18; C 6.14 8.89 2.59; C 9.08 3.74 0.16; C 9.43 3.82 1.61; C 6.14 3.38 1.23; C 6.49 3.39 2.68; C 5.17 0.54 1.42; C 4.86 0.49 2.87; C -0.25 9.66 0.86; C 0.17 9.98 2.27; C 0.22 6.85 0.94; C 1.00 6.93 2.20; C 10.38 1.00 0.20; C 9.76 0.66 1.55"}}, {"copies": 12, "per_nm²": 8.9, "each_further_copy_eV": {"rev-vdW-DF2": 1.87, "r²SCAN+rVV10": 2.01, "optB88-vdW": 1.91, "RPBE": 2.96, "range": "1.09 eV, 50% of their mean size (0.14 eV without RPBE)", "signs": "agree"}, "mean_of_all_copies_eV": {"rev-vdW-DF2": 1.24, "r²SCAN+rVV10": 1.36, "optB88-vdW": 1.28, "RPBE": 2.12}, "in_rev-vdW-DF2": {"copies_by_their_bonds": {"C to 3 Ru": 6, "C to 2 Ru": 3, "C to 1 Ru; C to 4 Ru": 1, "C to 4 Ru": 1, "C to 1 Ru; C to 4 Ru; H to 1 Ru": 1}, "bonds_to_the_slab_Å": {"C–Ru": "1.93 to 2.50", "H–Ru": "2.01"}, "to_the_nearest_other_copy_Å": "2.88 to 3.07", "mean_bader_charge_e": -0.44, "work_function_eV": 3.38, "largest_move_of_a_slab_atom_Å": 0.29, "the_last_copy_is_bonded": "C to 3 Ru", "the_last_copy's_wavenumbers_cm-1": "189 243 269 375 454 466 942 966 1087 1308 1404 1412 2906 2973 2998", "structure_Å": "C 10.02 3.88 0.08; C 9.76 4.37 1.49; C 4.96 0.45 1.50; C 4.63 0.28 2.94; C 4.71 3.33 1.51; C 4.39 3.50 2.95; C 5.70 8.95 1.21; C 6.03 9.08 2.66; C 11.71 1.27 1.42; C 11.53 1.23 2.89; C 6.16 5.94 1.16; C 6.67 5.86 2.56; C 9.43 9.16 0.12; C 8.96 8.95 1.55; C 0.41 3.95 0.90; C 1.03 3.78 2.25; C -0.23 9.71 0.90; C 0.36 10.02 2.24; C -0.07 6.84 0.97; C 0.00 6.90 2.48; C 2.84 7.12 0.14; C 2.97 7.13 1.65; C 7.23 2.10 0.70; C 7.82 2.01 2.08"}}, {"copies": 14, "per_nm²": 10.3, "each_further_copy_eV": {"rev-vdW-DF2": 2.65, "r²SCAN+rVV10": 2.75, "optB88-vdW": 2.8, "RPBE": 4.23, "range": "1.58 eV, 51% of their mean size (0.15 eV without RPBE)", "signs": "agree"}, "mean_of_all_copies_eV": {"rev-vdW-DF2": 1.44, "r²SCAN+rVV10": 1.56, "optB88-vdW": 1.5, "RPBE": 2.42}, "in_rev-vdW-DF2": {"copies_by_their_bonds": {"C to 3 Ru": 10, "C to 2 Ru": 2, "C to 4 Ru": 2}, "bonds_to_the_slab_Å": {"C–Ru": "1.93 to 2.25"}, "to_the_nearest_other_copy_Å": "2.81 to 2.96", "mean_bader_charge_e": -0.43, "work_function_eV": 3.32, "largest_move_of_a_slab_atom_Å": 0.36, "the_last_copy_is_bonded": "C to 3 Ru", "the_last_copy's_wavenumbers_cm-1": "278 340 370 413 434 448 949 974 1096 1318 1408 1415 2892 2993 3046", "structure_Å": "C 2.66 3.07 0.27; C 3.17 3.27 1.66; C 4.63 8.67 1.50; C 4.52 8.62 2.99; C 0.42 1.40 1.05; C 0.44 1.39 2.56; C 6.64 0.63 1.20; C 7.07 0.57 2.62; C 2.25 5.96 0.24; C 2.35 6.46 1.65; C 6.14 3.40 1.23; C 6.22 3.44 2.73; C 0.09 4.22 1.15; C 0.16 4.36 2.64; C 10.97 6.65 1.41; C 10.58 6.64 2.84; C 6.11 6.22 1.17; C 6.63 6.40 2.56; C 9.48 0.96 0.09; C 9.98 0.90 1.50; C 9.36 9.05 0.08; C 8.55 8.78 1.34; C 9.92 3.89 0.14; C 9.26 3.89 1.50; C -0.33 9.30 1.06; C -0.04 9.06 2.51; C 1.77 10.98 0.26; C 2.20 10.90 1.70"}}, {"copies": 15, "per_nm²": 11.1, "each_further_copy_eV": {"rev-vdW-DF2": 3.73, "r²SCAN+rVV10": 3.82, "optB88-vdW": 3.86, "RPBE": 5.06, "range": "1.33 eV, 32% of their mean size (0.13 eV without RPBE)", "signs": "agree"}, "mean_of_all_copies_eV": {"rev-vdW-DF2": 1.6, "r²SCAN+rVV10": 1.71, "optB88-vdW": 1.66, "RPBE": 2.59}, "in_rev-vdW-DF2": {"copies_by_their_bonds": {"C to 3 Ru": 8, "C to 2 Ru": 3, "C to 4 Ru": 3, "C to 1 Ru; C to 4 Ru; H to 1 Ru": 1}, "bonds_to_the_slab_Å": {"C–Ru": "1.93 to 2.37", "H–Ru": "1.98"}, "to_the_nearest_other_copy_Å": "2.74 to 2.92", "mean_bader_charge_e": -0.44, "work_function_eV": 3.22, "largest_move_of_a_slab_atom_Å": 0.29, "the_last_copy_is_bonded": "C to 3 Ru", "the_last_copy's_wavenumbers_cm-1": "347 351 378 430 519 542 928 987 1110 1300 1417 1433 3017 3095 3117", "structure_Å": "C 11.95 4.04 1.45; C 12.00 4.07 2.94; C 6.72 0.61 1.24; C 7.02 0.60 2.71; C 5.98 3.44 1.38; C 5.98 3.43 2.89; C 6.02 6.18 1.21; C 6.39 6.27 2.66; C 0.61 1.43 1.04; C 0.86 1.47 2.51; C 0.05 6.87 1.10; C 0.35 6.92 2.56; C 8.43 9.09 0.03; C 8.15 9.07 1.49; C 3.39 1.88 0.09; C 3.52 1.84 1.59; C 11.25 9.43 1.45; C 11.25 9.43 2.95; C 4.73 8.61 1.58; C 4.60 8.59 3.07; C 2.38 5.57 0.20; C 2.79 5.30 1.62; C 2.50 9.72 0.08; C 2.05 9.56 1.52; C 9.83 6.51 0.20; C 9.48 6.52 1.66; C 10.42 1.12 0.20; C 10.06 1.08 1.66; C 8.99 3.69 0.09; C 8.91 3.70 1.58"}}, {"copies": 16, "per_nm²": 11.8, "each_further_copy_eV": {"rev-vdW-DF2": 4.44, "r²SCAN+rVV10": 4.61, "optB88-vdW": 4.67, "RPBE": 6.03, "range": "1.59 eV, 32% of their mean size (0.23 eV without RPBE)", "signs": "agree"}, "mean_of_all_copies_eV": {"rev-vdW-DF2": 1.77, "r²SCAN+rVV10": 1.89, "optB88-vdW": 1.84, "RPBE": 2.81}, "in_rev-vdW-DF2": {"copies_by_their_bonds": {"C to 3 Ru": 7, "C to 2 Ru": 4, "C to 4 Ru": 3, "C to 1 Ru; C to 4 Ru; H to 1 Ru": 1, "C to 1 Ru; C to 4 Ru": 1}, "bonds_to_the_slab_Å": {"C–Ru": "1.90 to 2.34", "H–Ru": "2.01"}, "to_the_nearest_other_copy_Å": "2.70 to 2.94", "mean_bader_charge_e": -0.44, "work_function_eV": 3.11, "largest_move_of_a_slab_atom_Å": 0.39, "the_last_copy_is_bonded": "C to 3 Ru", "the_last_copy's_wavenumbers_cm-1": "321 345 370 413 471 498 918 995 1092 1305 1415 1417 3023 3104 3135", "structure_Å": "C 11.83 3.98 1.46; C 11.84 3.99 2.95; C 6.83 0.72 1.27; C 7.15 0.80 2.74; C 5.71 3.43 1.65; C 5.68 3.42 3.14; C 6.23 6.12 1.30; C 6.57 6.19 2.76; C 0.61 1.43 1.06; C 0.84 1.45 2.54; C -0.05 6.81 1.04; C 0.20 6.83 2.52; C 8.45 9.13 0.05; C 8.21 9.06 1.52; C 3.42 1.72 0.14; C 3.64 1.64 1.65; C 3.18 4.43 0.12; C 2.40 4.30 1.42; C 11.24 9.43 1.46; C 11.25 9.41 2.95; C 5.11 8.82 1.64; C 5.09 8.81 3.13; C 2.82 7.11 0.14; C 3.03 7.03 1.65; C 2.60 9.81 0.12; C 1.81 9.67 1.42; C 8.93 6.43 0.12; C 9.47 6.49 1.53; C 10.44 1.14 0.19; C 10.05 1.10 1.64; C 9.04 3.69 0.05; C 8.80 3.72 1.53"}}, {"copies": 17, "per_nm²": 12.6, "each_further_copy_eV": {"rev-vdW-DF2": 6.19, "r²SCAN+rVV10": 6.63, "optB88-vdW": 6.06, "RPBE": 7.06, "range": "1.00 eV, 15% of their mean size (0.57 eV without RPBE)", "signs": "agree"}, "mean_of_all_copies_eV": {"rev-vdW-DF2": 2.03, "r²SCAN+rVV10": 2.17, "optB88-vdW": 2.09, "RPBE": 3.06}, "in_rev-vdW-DF2": {"copies_by_their_bonds": {"C to 3 Ru": 8, "C to 2 Ru": 4, "C to 4 Ru": 2, "C to 1 Ru; C to 4 Ru; H to 1 Ru": 1, "C to 1 Ru": 1, "C to 1 Ru; C to 4 Ru": 1}, "bonds_to_the_slab_Å": {"C–Ru": "1.75 to 2.37", "H–Ru": "1.90"}, "to_the_nearest_other_copy_Å": "2.53 to 2.86", "mean_bader_charge_e": -0.4, "work_function_eV": 2.88, "largest_move_of_a_slab_atom_Å": 0.6, "the_last_copy_is_bonded": "C to 1 Ru; C to 4 Ru", "the_last_copy's_wavenumbers_cm-1": "337 409 425 480 522 552 919 964 1035 1311 1433 1458 2805 2960 3014", "structure_Å": "C 2.78 7.05 0.17; C 2.71 6.90 1.68; C 3.28 1.74 0.12; C 3.44 1.83 1.58; C 0.52 1.43 0.98; C 0.76 1.48 2.46; C 11.75 4.03 1.42; C 11.72 3.98 2.91; C -0.23 6.80 1.04; C -0.07 6.82 2.53; C 4.95 4.14 2.25; C 4.54 4.04 3.66; C 4.70 8.58 1.80; C 4.49 8.51 3.27; C 6.17 6.24 1.39; C 6.44 6.33 2.86; C 5.58 0.50 1.83; C 5.41 0.66 3.31; C 2.48 9.79 0.17; C 1.67 9.69 1.45; C 8.51 4.92 0.39; C 9.12 4.87 1.72; C 9.72 1.07 0.00; C 10.17 1.19 1.43; C 7.38 2.29 1.00; C 7.68 2.49 2.46; C -1.35 9.44 1.42; C -1.38 9.47 2.91; C 8.24 7.78 0.38; C 8.94 7.84 1.68; C 6.66 10.14 0.92; C 7.12 9.98 2.33; C 3.24 4.44 0.13; C 2.16 4.31 1.18"}}], "denser_layers": "The search stopped once further copies bound over 3.5 eV more weakly than a lone one on PET-MAD. Beyond 16 in the cell further copies bind over 3.5 eV more weakly than a lone one in rev-vdW-DF2, so those rows are forced packings. A real layer may saturate well before that.", "whether_the_methods_agree_on_further_copies": {"margin_eV": 0.05, "on_each_member's_sign": {"agree": 10, "disagree": 0}, "on_each_pair's_order": {"agree": 44, "disagree": 1}}, "run_times": ["a search for a fragment's layers with the learned potential PET-MAD (180 atoms): 6,250 s on 16 vCPUs (AMD EPYC).", "anneals by molecular dynamics, and relaxations with a learned potential, and not DFT, 10 runs (85 to 165 atoms): 108 to 143 s each on one shared H100.", "relaxations with a learned potential, and not DFT, 10 runs (85 to 165 atoms): 1 to 3 s each on one shared H100.", "rev-vdW-DF2 relaxation of a slab in our DFT code, 41 runs (80 to 165 atoms): 45 to 560 s each on 16 vCPUs (AMD EPYC, Intel Xeon).", "rev-vdW-DF2 single point on a slab in our DFT code, with a search for lower electronic states, 12 runs (80 to 165 atoms): 31 to 1,489 s each on 16 vCPUs (AMD EPYC).", "r²SCAN+rVV10 single point on a slab in our DFT code, with a search for lower electronic states, 11 runs (80 to 165 atoms): 170 to 327 s each on 16 vCPUs (AMD EPYC).", "optB88-vdW single point on a slab in our DFT code, with a search for lower electronic states, 11 runs (80 to 165 atoms): 45 to 159 s each on 16 vCPUs (AMD EPYC).", "RPBE single point on a slab in our DFT code, with a search for lower electronic states, 11 runs (80 to 165 atoms): 39 to 105 s each on 16 vCPUs (AMD EPYC, Intel Xeon).", "rev-vdW-DF2 force constants of an adsorbate by finite differences in our DFT code, 10 runs (85 to 165 atoms): 638 to 1,103 s each on 16 vCPUs (AMD EPYC, Intel Xeon)."]}